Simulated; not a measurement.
{"formula": "NaZnCrF6", "space_group": "P-31c", "property": "orbital make-up of the electronic states", "method": {"name": "r²SCAN+U (U = 1 eV on Cr), with Löwdin's projections of the states", "program": "our DFT code", "known_error": "In our tests on eleven compounds of Cr to Ni, VASP's U, which acts on other orbitals than our DFT code's, gave the d states 1 to 9 points more of the valence edge, in one made the lowest empty state another band's, and moved the d states' centre up by up to 0.4 eV and the anion's p down by up to 0.6 in the five where those were compared, while another choice of orbitals often changes a share by 10 to 60% of itself."}, "notes": ["Our DFT code projects the states on free atoms' orbitals, made orthogonal by Löwdin's method, and our own script averages over energy, so counts and shares are approximate.", "A shell's centre is the mean energy of the middle 80% of its filled states, over all its element's atoms, and its marks are the means around their 10% and 90% points. Its count includes its share of the bonds, so a formally empty shell has one too.", "What a shell has below the lowest energy that is counted, as in the 2s bands of N, O and F, is left out, so its count can be short.", "In our tests against measurement (in arXiv:1505.05245 and arXiv:2007.11150), r²SCAN put the d states of Zn and Cd 1.6 to 3.2 eV too high.", "Energies are from the valence-band top, and states are counted down to −12 eV, or −17 for Zn 3d. A shell may have gaps between its marks, so its centre is a mean and needn't be a level. Weight in a distant band can pull a mark far out, and the centre too.", "The U lowers the filled states of the shell that it acts on and raises the empty ones, so these figures depend on its size.", "The shares of the highest filled and the lowest empty state are means over any states that are degenerate with them. Those within 0.3 eV can differ, since a flatter band nearby can outweigh that state.", "The rest of the states lies in shells that aren't named, such as most elements' outer s, or in no orbital, as between the atoms. Most metals' empty p shells aren't projected on, so their neighbours' counts and shares take in part of that weight.", "The remaining notes are on the crystal's structure and ground state.", "In our tests on five chlorides and bromides, the gap in r²SCAN with a U was up to 1.5 eV too narrow. We have tested no fluoride, whose gap may be several eV too narrow.", "r²SCAN+U can choose the wrong magnetic order, or give one to a crystal that really has none."], "caution": "The crystal's structure or ground state is in some doubt; see the notes after the results.", "values": {"filled_shells": {"Zn 3d": {"electrons_per_atom": 10.0, "centre_eV": -3.87, "lower_mark_eV": -5.4, "upper_mark_eV": -1.7}, "Cr 3d": {"electrons_per_atom": 3.9, "centre_eV": -1.93, "lower_mark_eV": -5.3, "upper_mark_eV": 0.0}, "F 2p": {"electrons_per_atom": 5.7, "centre_eV": -3.62, "lower_mark_eV": -5.3, "upper_mark_eV": -2.0}}, "shares_within_0.3_eV_of_the_valence_band_top_percent": {"Cr 3d": 69, "F 2p": 26, "Zn 3d": 1, "the rest": 4}, "shares_within_0.3_eV_of_the_conduction_band_bottom_percent": {"Cr 3d": 73, "F 2p": 20, "the rest": 7}, "shares_of_the_highest_filled_state_percent": {"Cr 3d": 66, "F 2p": 30, "Zn 3d": 1, "the rest": 2}, "shares_of_the_lowest_empty_state_percent": {"Cr 3d": 74, "F 2p": 18, "the rest": 7}, "other_spins_edge_below_the_valence_band_top_eV": 1.41, "other_spins_edge_above_the_conduction_band_bottom_eV": 0.67, "top_and_bottom_have_opposite_spins": false}, "structure": {"cell": {"a": 5.219, "c": 9.598}, "sites": [["Na", "2b", 0, 0, 0], ["Zn", "2c", "1/3", "2/3", 0.25], ["Cr", "2d", "2/3", "1/3", 0.25], ["F", "12i", 0.017, 0.3687, 0.6407]], "relaxed_in": "r²SCAN+U (U = 1 eV on Cr)", "starting_structure": "a calculated one from the Alexandria database"}, "ground_state": {"method": "r²SCAN+U", "program": "our DFT code", "energy_above_hull_meV_per_atom": 3, "magnetic_order": "ferromagnetic", "kind_of_order_is_decided_in_this_method": false}, "notes_on_the_results": {"notes": ["The remaining notes are on the crystal's structure and ground state.", "The magnetic order is undecided, since the lowest states are too close to rank with confidence."]}, "run_times": {"this_property": ["Our DFT code, r²SCAN+U single point with density of states (18 atoms, 108 k-points, 864-point k-mesh for the density of states, spin-polarised): 25 s on 16 vCPUs (AMD EPYC)."]}}